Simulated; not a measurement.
{"formula": "InNpBr4", "space_group": "C2/c", "property": "relaxed structure and formation energy", "method": {"name": "r²SCAN+U (U = 1 eV on Np)", "program": "dft", "known_error": "On 18 oxides and halides of Np and Pu in our tests, each left out of the fit of its elements' energies, it missed measured formation enthalpies by 0.04 eV per atom on average, but, partly against estimated enthalpies, it put some halides 0.05 to 0.27 too low."}, "notes": ["A learned potential took the relaxation's first steps, and DFT finished it. No distortion of lower symmetry was looked for, except any that an order of spins or orbitals brings, so the crystal may be unstable against one.", "The values with spin–orbit coupling rest on a further run, with no atom moved and the spins started along c. All the others leave it out.", "The hull is built from a list of measured and predicted phases of these elements, in the same method. Most of those were relaxed by a learned potential and then loosely by DFT, which in a few left the potential's cell as it was.", "The energies of the metals with a U, and of O₂, F₂ and Cl₂, each have a shift that is fitted to measured formation enthalpies.", "In our tests on halides, partly against estimated enthalpies, the method favoured trivalent Np too much, by up to 0.25 eV per atom, which bears on the energy above the hull.", "A label such as Br1 counts that element's sites, in the structure's order.", "Our list of phases has no other structure of this formula, so none was compared.", "The moments on neptunium are the spins alone, without the orbital moment, which opposes the spin and is usually as large or larger. The real moments on neptunium, and their order, may be quite different, or they may vanish.", "Neptunium has no stable isotope, so this crystal is radioactive.", "The formation energy isn't corrected for spin–orbit coupling.", "In our tests on NpO₂ and PuO₂, the gap in r²SCAN+U was 0.9 to 1.4 eV too narrow (against the measured gaps in McCleskey et al., J. Appl. Phys. 113, 013515, 2013).", "r²SCAN+U can choose the wrong magnetic order, or give one to a crystal that really has none."], "caution": "Some of these results are doubtful; see the notes after them.", "structure": {"cell": {"a": 10.001, "b": 15.486, "c": 7.352, "beta": 126.91}, "sites": [["In", "4e", 0, 0.1514, 0.25], ["Np", "4e", 0, 0.5855, 0.25], ["Br", "8f", 0.1594, 0.2845, 0.6672], ["Br", "8f", 0.223, 0.4634, 0.2305]], "relaxed_in": "r²SCAN+U (U = 1 eV on Np)", "before_relaxation": {"source": "a calculated one from the Alexandria database", "space_group": "C2/c", "cell": {"a": 10.116, "b": 15.675, "c": 7.307, "beta": 125.86}, "sites": [["In", "4e", 0, 0.1598, 0.25], ["Np", "4e", 0, 0.5798, 0.25], ["Br", "8f", 0.158, 0.2907, 0.6714], ["Br", "8f", 0.2152, 0.4592, 0.2289]]}}, "values": {"formation_energy_eV_per_atom": -1.533, "energy_above_hull_meV_per_atom": 47, "band_gap_eV": 2.7, "gap_is_direct": true, "least_direct_gap_eV": 2.7, "density_g_per_cm3": 4.9, "volume_Å3_per_atom": 37.94, "magnetic_order": "antiferromagnetic", "kind_of_order_is_decided_in_this_method": false, "net_moment_μB_per_formula_unit": 0.0, "band_gap_with_spin_orbit_eV": 2.69, "dimensions_of_bonding": 3, "is_polar": false, "nearest_neighbours_Å": {"Np–Br": 2.85, "In–Br": 3.21}, "neighbours": {"In": "6 Br (2 at 3.21, 2 at 3.24 and 2 at 3.57 Å) [2 more Br at 3.96 Å]", "Np": "6 Br (2 at 2.85, 2 at 2.93 and 2 at 2.99 Å) [NpBr₆ octahedron, angles 80 to 109°]", "Br1": "1 Np at 2.85 Å and 2 In at 3.21 and 3.24 Å", "Br2": "2 Np at 2.93 and 2.99 Å (100° apart) and 1 In at 3.57 Å"}, "lowest_mixture_of_other_formulas": [{"formula": "In2NpBr5", "space_group": "Pnma", "share_of_atoms": 0.667, "formation_energy_eV_per_atom": -1.382, "structure_is_from": "Alexandria"}, {"formula": "NpBr3", "space_group": "P6_3/m", "share_of_atoms": 0.333, "formation_energy_eV_per_atom": -1.975, "structure_is_from": "the Materials Project"}], "energy_above_that_mixture_meV_per_atom": 47}, "notes_on_the_results": {"notes": ["The lowest orders that were compared lie within 1 meV per magnetic atom of each other, so in this method the crystal would order only below about 10 K, if at all, unless other pairs of spins couple more strongly.", "Through its 6 Br, In shares edges with 2 In, and corners with 8 Np. Through its 6 Br, Np shares edges with 2 Np, and corners with 8 In.", "The formation energy is relative to tetragonal In, Np's fitted energy and solid Br₂.", "The magnetic order is undecided, since the lowest states are too close to rank with confidence.", "The gap depends on the order: in r²SCAN+U and on the same k-points, another state, with a net moment of 4.0 μB per formula unit, has a gap that is 0.11 eV narrower.", "Occupations of the f shells' natural orbitals, out of 1 for each spin, with U = 1 eV on Np: Np, majority 1.00 × 3, 0.99, 0.05, 0.03, 0.01 and minority 0.04, 0.03, 0.02, 0.01 × 3, 0.00. These 5f orbitals are found without spin–orbit coupling, which would mix them, so the real states are combinations of them.", "The electrons with a U may settle in several states, and this is the lowest that a search found in this cell.", "The band gap is direct, at a point near k = (0.5, 0.25, −0.43). The valence bands are as high at the zone-boundary point k = (0.5, 0.5, −0.5), to within 0.01 eV. The conduction bands are as low at the zone-boundary point k = (1, 0, −0.5), to within 0.01 eV. Here k is in the reciprocal axes of the conventional cell."]}, "run_times": {"relaxation_and_ground_state": ["The learned potential PET-OMat, first guess at the structure, which DFT may not use (12 atoms): 8 s on 4 vCPUs (AMD EPYC).", "r²SCAN+U single point, 10 runs (12 atoms, spin-polarised): from 15 s (12 k-points, light settings) to 48 s (24 k-points) on 4 vCPUs, summing to 4.7 min.", "r²SCAN+U single point, 7 runs (24 atoms, spin-polarised, light settings): from 9 s (12 k-points) to 32 s (18 k-points) on 16 vCPUs, summing to 2.5 min.", "r²SCAN+U search for the lowest filling of the orbitals, 2 runs (12 atoms, 6 k-points, spin-polarised, light settings): 18 to 65 s each on 4 vCPUs.", "r²SCAN+U relaxation, 3 runs (12 atoms, spin-polarised): from 75 s (24 k-points, 12 steps) to 2.4 min (90 k-points, 2 steps) on 16 vCPUs, summing to 4.9 min.", "r²SCAN+U single point with band energies, 2 runs (12 atoms, 90 k-points, spin-polarised): 85 s (bands at 41 k-points) and 3.3 min (bands at 67 k-points) on 16 vCPUs (Intel Xeon).", "r²SCAN+U single point with band energies (12 atoms, 16 k-points, bands at 13 k-points, spin-polarised): 2.0 min on 4 vCPUs (Intel Xeon).", "r²SCAN+U+SOC single point with band energies (12 atoms, 16 k-points, bands at 13 k-points): 3.2 min on 16 vCPUs (Intel Xeon).", "Together these used 4.7 vCPU-hours."]}}